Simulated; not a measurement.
{"formula": "SrO3", "space_group": "Aea2", "property": "relaxed structure and formation energy", "method": {"name": "r²SCAN", "program": "dft", "known_error": "On oxides and halides in our tests, it missed measured formation enthalpies by 0.07 eV per atom and volumes by 1% on average. Its competing phases and elements may have used any of our builds. Put on one zero, their energies agreed within 0.13 meV per atom in nine of ten, but about one magnetic run in fifty ended in another state."}, "notes": ["A learned potential took the relaxation's first steps, and DFT finished it. No distortion of lower symmetry was looked for, except any that an order of spins or orbitals brings, so the crystal may be unstable against one.", "The hull is built from a list of measured and predicted phases of these elements, in the same method. Most of those were relaxed by a learned potential and then loosely by DFT, which in a few left the potential's cell as it was.", "A label such as O1 counts that element's sites, in the structure's order.", "The formation energy is relative to fcc Sr (ferromagnetic in r²SCAN, unlike the real metal; the moments lower that metal by about 8 meV per Sr atom) and O₂ molecules.", "Our list of phases has no other structure of this formula, so none was compared.", "The gap in r²SCAN is typically 20 to 30% too narrow, by our tests."], "structure": {"cell": {"a": 5.862, "b": 6.533, "c": 5.952}, "sites": [["Sr", "4a", 0, 0, 0], ["O", "4a", 0, 0, 0.4729], ["O", "8b", 0.1199, 0.1432, 0.6168]], "relaxed_in": "r²SCAN", "before_relaxation": {"source": "a calculated one, made by putting other elements into a structure from the Materials Project or the Crystallography Open Database and relaxing it with the learned potential PET-OMat", "space_group": "Aea2", "cell": {"a": 5.966, "b": 6.563, "c": 6.043}, "sites": [["Sr", "4a", 0, 0, 0], ["O", "4a", 0, 0, 0.4738], ["O", "8b", 0.1227, 0.1423, 0.6174]]}}, "values": {"formation_energy_eV_per_atom": -1.509, "energy_above_hull_meV_per_atom": 71, "cohesive_energy_eV_per_atom": 4.09, "band_gap_eV": 2.88, "gap_is_direct": true, "least_direct_gap_eV": 2.88, "density_g_per_cm3": 3.95, "volume_Å3_per_atom": 14.25, "magnetic_order": "none", "dimensions_of_bonding": 3, "is_polar": true, "nearest_neighbours_Å": {"O–O": 1.45, "Sr–O": 2.51}, "neighbours": {"Sr": "9 O at 2.51 to 2.94 Å [1 more O at 3.14 Å]", "O1": "2 O at 1.45 Å (108° apart) and 3 Sr (1 at 2.81 and 2 at 2.94 Å)", "O2": "1 O at 1.45 Å and 3 Sr (1 at 2.51, 1 at 2.53 and 1 at 2.56 Å)"}, "lowest_mixture_of_other_formulas": [{"formula": "SrO2", "space_group": "C2/c", "share_of_atoms": 0.75, "formation_energy_eV_per_atom": -2.097, "structure_is_from": "OQMD"}, {"formula": "O2", "space_group": "C2/m", "share_of_atoms": 0.25, "formation_energy_eV_per_atom": -0.028, "structure_is_from": "the Materials Project"}], "energy_above_that_mixture_meV_per_atom": 71}, "notes_on_the_results": {"notes": ["Through its 9 O, Sr shares edges with 4 Sr, and corners with 10 Sr.", "The SrO₂ in the mixture lies 9 meV per atom below a measured form, which is in space group I4/mmm (COD 1010114).", "No moments survive from a start with parallel spins.", "The band gap is direct, at the zone-boundary point k = (0, 1, 0). Here k is in the reciprocal axes of the conventional cell."]}, "run_times": {"relaxation_and_ground_state": ["r²SCAN single point, 2 runs (8 atoms): 6 s (96 k-points, spin-polarised) and 15 s (392 k-points) on 4 vCPUs.", "r²SCAN relaxation (8 atoms, 96 k-points, 7 steps): 5 s on 4 vCPUs (AMD EPYC 9R45).", "r²SCAN single point with band energies, 2 runs (8 atoms, 96 k-points): 6 s (bands at 4 k-points) and 12 s (bands at 110 k-points) on 4 vCPUs (Intel Xeon 6975P-C).", "Together these used 2.9 vCPU-minutes."]}}